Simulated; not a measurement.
{"material": "amorphous Si₅₀Mg₄₀Li₁₀ oxide", "nominal_atomic_percent": {"Li": 4.08, "Mg": 16.33, "O": 59.18, "Si": 20.41}, "how_its_cells_were_made": "The learned potential PET-MAD-S 1.6 cooled 6 melts of about 98 atoms (starting temperature 3900 to 4200 K) at 110 to 120 K/ps, with its pressure corrected to DFT's, to 45% of their starting temperature, and then to 300 K in a few ps. VASP, in r²SCAN+rVV10 without spin, then relaxed each glass's atoms and volume at 0 K. Springs kept the hot anions from pairing. So fast a quench leaves more disorder than a real glass has, and the composition may really crystallise or unmix.", "cell": "Number 3 of 6. One cell's values scatter about the glass's.", "atoms_in_the_cell": {"Li": 4, "Mg": 16, "O": 58, "Si": 20}, "structure": {"method": "A learned potential's quench, last relaxed in r²SCAN+rVV10 by our DFT code.", "cubic_cell_side_angstrom": 10.659, "positions_angstrom": {"Li": [[8.47, 2.91, 0.16], [9.46, 5.75, 7.54], [6.1, 6.22, 10.61], [4.14, 9.47, 9.83]], "Mg": [[0.16, 1.52, 6.38], [4.68, 2.6, 3.64], [4.54, 10.55, 5.21], [2.69, 1.09, 8.69], [3.68, 5.9, 7.03], [8.23, 7.99, 9.41], [4.06, 4.25, 1.52], [2.07, 0.87, 3.33], [1.14, 7.4, 9.22], [7.66, 9.51, 4.3], [8.19, 7.08, 2.06], [8.19, 2.85, 8.06], [2.9, 7.94, 4.3], [5.0, 3.33, 8.9], [9.24, 1.57, 2.92], [0.25, 8.88, 2.36]], "O": [[3.22, 9.96, 8.22], [8.32, 0.82, 4.54], [5.74, 3.55, 2.21], [7.27, 5.07, 3.73], [6.62, 6.3, 6.17], [7.43, 1.19, 7.02], [7.93, 7.53, 4.06], [3.55, 8.91, 5.85], [6.29, 9.49, 2.88], [7.52, 3.23, 5.57], [4.26, 8.7, 1.01], [1.77, 2.02, 7.23], [9.61, 3.5, 4.06], [3.62, 4.34, 3.46], [9.97, 7.78, 8.27], [10.16, 7.18, 1.79], [7.35, 5.51, 1.2], [8.99, 5.51, 5.61], [9.62, 9.97, 10.26], [4.3, 5.99, 0.68], [3.45, 1.9, 2.22], [5.39, 0.94, 0.64], [8.12, 9.35, 7.89], [9.22, 10.07, 2.32], [5.17, 5.06, 8.01], [2.86, 6.25, 5.24], [6.7, 2.48, 9.53], [10.22, 0.04, 7.83], [3.87, 2.99, 10.52], [8.28, 3.09, 1.97], [0.69, 0.32, 4.9], [3.71, 9.96, 3.42], [4.22, 2.06, 7.65], [1.64, 8.87, 10.31], [9.6, 9.15, 5.76], [3.26, 1.61, 5.05], [1.27, 4.15, 4.57], [3.3, 4.01, 6.14], [0.57, 2.17, 2.77], [7.85, 8.46, 0.61], [2.09, 6.97, 1.84], [0.75, 5.95, 10.39], [6.2, 10.57, 8.98], [6.73, 6.96, 8.86], [2.7, 7.34, 7.95], [7.75, 0.59, 0.49], [1.01, 8.48, 4.1], [7.88, 4.77, 8.03], [1.13, 9.04, 6.75], [4.36, 7.5, 3.01], [9.77, 3.14, 6.71], [9.34, 1.98, 9.39], [1.35, 10.37, 1.8], [0.55, 4.78, 2.13], [6.21, 9.8, 6.14], [0.98, 0.8, 9.91], [5.77, 1.47, 4.79], [3.16, 0.41, 10.62]], "Si": [[10.12, 0.62, 9.39], [9.71, 9.14, 7.41], [3.69, 7.18, 1.5], [9.02, 3.87, 5.5], [1.71, 10.32, 0.26], [2.76, 4.74, 4.73], [6.63, 5.77, 7.78], [7.22, 1.63, 5.39], [0.68, 6.18, 1.29], [6.88, 10.35, 7.48], [2.75, 8.82, 7.23], [8.53, 9.89, 0.87], [3.15, 2.39, 6.47], [7.63, 6.17, 4.87], [0.4, 3.67, 3.28], [7.18, 4.26, 2.24], [4.8, 9.12, 2.58], [3.94, 1.63, 0.74], [6.52, 1.02, 10.18], [0.51, 9.44, 5.27]]}}, "density": {"method": "The volume that VASP's r²SCAN+rVV10 gave after the learned potential's quench.", "known_error": "It was 4% from the measured density (root mean square) in 45 oxide glasses and dense films.", "g_per_cm3": 2.61}, "thermal_conductivity": {"method": "Calculated by the harmonic theory of Allen and Feldman, in r²SCAN+rVV10 without spin, by our plane-wave PAW DFT code. That relaxed the cell's atoms again at its volume, to 0.003 eV/Å, and found its force constants by perturbation theory, at 500 eV and Γ. They were interpolated to 4×4×4 wavevectors, with the long-ranged forces of the Born charges. A mode's diffusivity sums its couplings to the others by the heat flux, and we gave that sum's delta function a Gaussian's standard deviation of 1.4 meV, which is four spacings of the lower half of the modes. The modes have Bose–Einstein statistics, and the structure is frozen at every temperature. Anharmonicity, the long free paths of sound waves, any electrons' heat and a film's interfaces are left out.", "known_error": "It usually reads low, and it failed its check on films. For about 55 bulk oxide glasses at room temperature, it gave a median 0.8 of the measured value, and 0.65 to 1.1 for eight in ten. About a quarter of those were measured as diffusivities, which we multiplied by our own heat capacities. For 19 oxide and nitride films the median was 0.8 too, but that range was 0.5 to 1.6, and it predicted the changes between one laboratory's films no better than assuming none. In–Zn and In–Ga–Zn oxides read 0.45 to 0.75, and no oxide of Hf or Zr could be checked. Other temperatures are nearly unchecked, and the cold values can be much lower still, as Si₃N₄'s was at 100 K.", "cautions": ["Some of these results are doubtful; see the notes after them."], "at_300_k_w_per_m_k": 1.02, "along_x_y_and_z_at_300_k_w_per_m_k": [0.962, 1.0, 1.09], "by_temperature_w_per_m_k": {"100 K": 0.487, "150 K": 0.7, "200 K": 0.845, "250 K": 0.945, "300 K": 1.02, "400 K": 1.11, "500 K": 1.16, "600 K": 1.2}, "notes_on_the_results": {"cautions": ["In this cell, some interpolated modes away from Γ are imaginary, and are left out."]}}, "dielectric_response": {"method": "Perturbation theory in r²SCAN+rVV10 by our DFT code, on a shifted 2×2×2 mesh, with the ions' part from the harmonic modes at Γ. One soft mode can dominate that part in a cell.", "known_error": "These weren't themselves checked against measurements. In 356 oxide cells both constants were a median 2% above those of a method in VASP, whose static constant erred by about 25% against measured oxides. That one was 1.6 to 1.8 times too high for five of nine films with much La or Zr, and only 0.4 to 0.6 of the four highest measured constants, those of Nb₂O₅, SrTa₂O₆, LaLuO₃ and a bismuth borate.", "electronic_dielectric_constant": 2.47, "static_dielectric_constant": 12.0, "mean_born_charges_e": {"Li": 1.09, "Mg": 2.02, "O": -1.66, "Si": 2.99}}, "run_times": ["r²SCAN+rVV10 relaxation, perturbation theory with a field and Allen–Feldman sums in our DFT code (98 atoms): 458 s on 16 vCPUs (AMD EPYC)."]}